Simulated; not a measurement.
{"subject": "A step of wet etching: the Ge–H bond of GeH(GeH₃)₂–H, attacked in water by HF₂⁻, with no further water molecules", "context": "The cluster is a free molecule that stands for one site of germanium, with no lattice to hold it. The etchant is met in buffered and dilute HF. Clusters and etchants are crossed systematically, so this needn't be a workable etch, and one step's rate isn't a film's etch rate.", "cluster_smiles": "[GeH3][GeH:1]([GeH3])[H:2]", "etchant_smiles": "[F-:3].F", "numbered_atoms": "1 is the centre, 2 leaves it, and 3 or an atom like it attacks. Protons on N, O, S and halogens are free to move, so the names are of the starting forms.", "total_charge": -1, "method": {"search": "A learned potential (OrbMol-v2), with a correction for the solvent that we fitted to DFT, searched at random for the complexes, intermediates and saddles, with protons passing directly or by way of the other molecules. It kept only paths on which the named etchant breaks the named bond, though a water may bind the centre too, and which leave the cluster's other bonds whole. So an attack by another of the molecules, on another bond or on a capping group may be faster. Most of that search ran on a quicker network that we taught to copy the potential, which then refined the lowest. All structures are closed shells, so no path by way of radicals, or of the solid's own electrons and holes, was searched.", "structures_and_vibrations": "B3LYP-D4 in PySCF, in a C-PCM continuum of water with SMD's radii (but at least 2 Å for metals), then converged the lowest candidates, followed each saddle downhill to both its ends by relaxations in short steps, and gave the vibrations, by differences of its forces. Its basis is def2-SVP on H to F, and def2-TZVP on heavier atoms without the main groups' f functions, with diffuse functions on N, chalcogens and halogens. Every structure, vibration and energy here is from DFT or beyond. ", "energies": "Final energies are single points by PySCF, in the def2-TZVPD basis with density fitting, in SMD's continuum of water at 25 °C, with SMD18's radii for Br and I and at least 2 Å for each metal. Elements past Kr have def2's scalar-relativistic core potentials, and there is no other relativity, no spin–orbit coupling and no counterpoise correction. The second continuum is C-PCM, with 1.2 times the van der Waals radii (1.32 Å for H, and at least 2.4 Å for metals) and no surface tensions. The values in a vacuum are on the same structures. There most ions with two or more negative charges don't bind their last electrons, which only the basis holds in. CCSD(T) is a composite estimate of its basis limit in a vacuum, with ωB97M-V's solvation energy added: Hartree–Fock in quadruple zeta, MP2's correlation extrapolated from triple and quadruple zeta (both by PySCF), and Psi4's DLPNO-CCSD(T) less its local MP2 in triple zeta, with its normal cut-offs, but for a tight one on pairs and looser ones on triples. The bases are jun-cc-pV(n+d)Z for H, B to F and Al to Cl, cc-pwCVnZ for the d block, and aug-cc-pwCVnZ less its highest diffuse shell for the heavier p block, with core potentials from Cu on. The d block's outer cores and the heavier p block's d shells are correlated, and other cores are frozen. On 14 small reactions of ours, the local approximation was 0.014 eV (0.6% of their mean size) from canonical CCSD(T) on average, and at most 0.04 eV (3%), and bound every complex a little too weakly.", "charges_and_bond_orders": "Charges, Wiberg's bond orders (both in intrinsic atomic orbitals) and frontier levels are ωB97M-V's in SMD. Atoms are numbered by their lines in that point's own structure, and angles are in degrees.", "free_energies": "A free energy adds to each method's energy the zero-point and thermal terms of a rigid rotor and harmonic oscillator, with Grimme's free-rotor entropy for soft modes, at 1 mol/L. Each state is the lowest arrangement that was found for it, with no symmetry number or entropy of conformers, so values are for one bond. Changes of conformer and of hydrogen bonds, the moves of protons away from an intermediate's centre or within the reactants' and products' complexes, and a metal's uptake of water are all taken to be fast.", "barriers_and_rates": "The barrier is the largest rise in free energy along the path, from the separate reactants, their complex, or any intermediate that is reached before that rise's top. B3LYP-D4, with estimated thermal terms, judges which minima off the path are so reached. But where such a minimum seemed deep enough to raise the barrier, and its way in lay within about 30 kJ/mol of that top, ωB97M-V at 25 °C settles it for all methods. Every method's barrier is along the path that is lowest by ωB97M-V, which needn't be its own lowest. Rates are Eyring's, with no tunnelling or recrossing. The continuum is that of pure water at 25 °C at every temperature, which is a rough stand-in for a hot or concentrated bath, and its own entropy is counted in the energy. Bringing molecules together costs a gas's entropy here, so a barrier from the separate reactants probably grows too fast with temperature, by roughly 15 kJ/mol in 100 K, and these rates give no reliable activation energy."}, "known_errors": "These calculations missed their check against measurements, in every method. On 31 measured rates of molecules in water, ωB97M-V's barriers are 13 kJ/mol (17%) off on average, which is over a hundredfold in rate. It orders 49 of 53 clearly different pairs of molecules' rates rightly, but its differences are about as far off as the measured ones are large. Against 19 etch rates of Si, Ge and their compounds, each taken as one site's barrier, it's 27 kJ/mol (30%) off, and orders only 16 of 21 clear pairs rightly, so it doesn't predict selectivities. Its 22 activation energies are 30 kJ/mol (51%) too low on average. No molecule tested an oxidation, fluoride's attack on Si, or any bond of Si or Ge but Si–O, and nothing tested HfO₂, ZrO₂, a low-k film or any III–V compound but AlN. For bonds of Ge, ωB97M-V rightly makes SiGe slower than Si in TMAH, but with a barrier 40 kJ/mol (46%) too high. That of Ge in H₂O₂ is 57 (83%) too high, which wrongly makes it slower than Si there, though it really etches far faster. The continuum alone hydrates a small ion too weakly, so with few waters the separate reactants lie too high, by tens of kJ/mol where there are none, and the levels above them are too low. The barrier can still be much higher, with so little water to carry a proton or hydrate the group that leaves. In our own tests, three new searches in place of the one, with an earlier and less thorough way of following them up, moved 102 barriers by 4 kJ/mol (6%) on average, 13 of them by over 10, and by at most 26. Converging and vibrating the structures again in a triple-zeta basis on every atom moved 21 smaller cases' barriers by 1.2 kJ/mol (1.4%) on average, and by at most 4. The forces leave out the grid's response. Adding it, on a finer grid, moved 34 structures' free energies by 0.3 kJ/mol on average (0.4% of a typical barrier), and by at most 3.", "separate_reactants": {"about": "The zero of every level is the cluster alone at 1 mol/L, and the etchant together with its waters at 1 mol/L, each in the continuum.", "cluster": {"centre": "Ge2", "centre's_charge": 0.15, "centre's_neighbours": [{"atoms": "Ge2–H7", "group": "H, which leaves", "length_ang": 1.546, "bond_order": 0.97, "charge": -0.08}, {"atoms": "Ge2–Ge1", "group": "GeH₃", "length_ang": 2.437, "bond_order": 0.99, "charge": 0.28, "angle_from_the_leaving_atom": 110}, {"atoms": "Ge2–Ge3", "group": "GeH₃", "length_ang": 2.437, "bond_order": 0.99, "charge": 0.28, "angle_from_the_leaving_atom": 110}, {"atoms": "Ge2–H8", "group": "H", "length_ang": 1.546, "bond_order": 0.97, "charge": -0.08, "angle_from_the_leaving_atom": 107}], "highest_filled_eV": -9.348, "lowest_empty_eV": 1.337}, "etchant_with_its_waters": {"molecules": "HF₂⁻", "highest_filled_eV": -11.583}}, "mechanism": "direct: no adduct of the new group was found to lie on the path", "lowest_path_found": [{"point": "the reactants' complex", "molecules": "Ge₃H₈ + HF₂⁻", "free_energy_at_25_C_kJ_per_mol": {"ωB97M-V": 24.9, "PBE0-D3(BJ)": 26.1, "r²SCAN-D4": 23.6, "LC-ωPBE-D3(BJ)": 26.5, "ωB97M-V in C-PCM": 26.8}, "energy_without_thermal_terms_by_ωB97M-V_kJ_per_mol": -6.1, "centre": "Ge2", "centre's_charge": 0.14, "centre's_neighbours": [{"atoms": "Ge2–H4", "group": "H, which leaves", "length_ang": 1.546, "bond_order": 0.97, "charge": -0.08}, {"atoms": "Ge2–Ge1", "group": "GeH₃", "length_ang": 2.435, "bond_order": 0.99, "charge": 0.27, "angle_from_the_leaving_atom": 109}, {"atoms": "Ge2–Ge3", "group": "GeH₃", "length_ang": 2.435, "bond_order": 0.99, "charge": 0.27, "angle_from_the_leaving_atom": 109}, {"atoms": "Ge2–H10", "group": "H", "length_ang": 1.546, "bond_order": 0.97, "charge": -0.08, "angle_from_the_leaving_atom": 107}]}, {"point": "saddle 1", "what": "Between the two ends of its descents, Ge2–F6 forms, Ge2–H4 breaks and H14 moves from F5 to H4.", "unstable_mode_per_cm": "492i", "that_mode_mostly_changes": ["F5–H14", "H4–H14"], "free_energy_at_25_C_kJ_per_mol": {"ωB97M-V": 125.3, "PBE0-D3(BJ)": 124.6, "r²SCAN-D4": 111.3, "LC-ωPBE-D3(BJ)": 134.4, "ωB97M-V in C-PCM": 125.6}, "energy_without_thermal_terms_by_ωB97M-V_kJ_per_mol": 93.4, "centre": "Ge2", "centre's_charge": 0.51, "centre's_neighbours": [{"atoms": "Ge2–H4", "group": "H₂, which leaves", "length_ang": 2.024, "bond_order": 0.27, "charge": -0.27}, {"atoms": "Ge2–Ge1", "group": "GeH₃", "length_ang": 2.435, "bond_order": 0.97, "charge": 0.27, "angle_from_the_leaving_atom": 84}, {"atoms": "Ge2–Ge3", "group": "GeH₃", "length_ang": 2.435, "bond_order": 0.97, "charge": 0.27, "angle_from_the_leaving_atom": 85}, {"atoms": "Ge2–F6", "group": "F", "length_ang": 1.922, "bond_order": 0.42, "charge": -0.69, "hydrogen_bonds_accepted": 0, "angle_from_the_leaving_atom": 176}, {"atoms": "Ge2–H10", "group": "H", "length_ang": 1.542, "bond_order": 0.93, "charge": -0.09, "angle_from_the_leaving_atom": 81}], "other_changing_bonds": [{"atoms": "H4–H14", "length_ang": 0.968, "bond_order": 0.51}, {"atoms": "F5–H14", "length_ang": 1.207, "bond_order": 0.34}]}, {"point": "the products' complex", "molecules": "Ge₃H₇F₂⁻ + H₂", "free_energy_at_25_C_kJ_per_mol": {"ωB97M-V": 18.3, "PBE0-D3(BJ)": 37.4, "r²SCAN-D4": 18.5, "LC-ωPBE-D3(BJ)": 33.4, "ωB97M-V in C-PCM": 15.0}, "energy_without_thermal_terms_by_ωB97M-V_kJ_per_mol": -2.8, "centre": "Ge2", "centre's_charge": 0.68, "centre's_neighbours": [{"atoms": "Ge2–H4", "group": "H₂, which leaves", "length_ang": 3.333, "bond_order": 0, "charge": -0.0}, {"atoms": "Ge2–Ge1", "group": "GeH₃", "length_ang": 2.435, "bond_order": 0.96, "charge": 0.25}, {"atoms": "Ge2–Ge3", "group": "GeH₃", "length_ang": 2.435, "bond_order": 0.96, "charge": 0.24}, {"atoms": "Ge2–F5", "group": "F", "length_ang": 2.019, "bond_order": 0.34, "charge": -0.73, "hydrogen_bonds_accepted": 0}, {"atoms": "Ge2–F6", "group": "F", "length_ang": 1.982, "bond_order": 0.38, "charge": -0.73, "hydrogen_bonds_accepted": 0}, {"atoms": "Ge2–H10", "group": "H", "length_ang": 1.543, "bond_order": 0.93, "charge": -0.11}]}], "barrier": {"at_25_C_kJ_per_mol": {"ωB97M-V": 125.3, "PBE0-D3(BJ)": 124.6, "r²SCAN-D4": 111.3, "LC-ωPBE-D3(BJ)": 134.4, "ωB97M-V in C-PCM": 125.6}, "range_over_the_methods_kJ_per_mol": 23.1, "that_range_as_percent_of_ωB97M-V's_barrier": 18, "by_ωB97M-V_it_runs": "from the separate reactants to saddle 1", "its_parts_by_ωB97M-V_kJ_per_mol": {"energy_in_a_vacuum": 20.3, "the_continuum": 73.1, "zero_point_energy": -3.2, "thermal_enthalpy": 3.0, "minus_T_times_entropy": 32.1}, "the_same_rise_by_the_structures'_B3LYP-D4_kJ_per_mol": 126.0}, "rates": [{"celsius": 25, "barrier_by_ωB97M-V_kJ_per_mol": 125.3, "log10_of_the_rate_per_second_with_1_mol_per_L_of_etchant": {"ωB97M-V": -9.2, "PBE0-D3(BJ)": -9.0, "r²SCAN-D4": -6.7, "LC-ωPBE-D3(BJ)": -10.7, "ωB97M-V in C-PCM": -9.2}, "log10_of_the_dilute_rate_constant_from_the_separate_reactants_by_ωB97M-V_L_per_mol_s": -9.2}, {"celsius": 80, "barrier_by_ωB97M-V_kJ_per_mol": 131.7, "log10_of_the_rate_per_second_with_1_mol_per_L_of_etchant": {"ωB97M-V": -6.6, "PBE0-D3(BJ)": -6.5, "r²SCAN-D4": -4.5, "LC-ωPBE-D3(BJ)": -8.0, "ωB97M-V in C-PCM": -6.7}}], "net_reaction": {"about": "That bond's reaction with the neutral reagent, between separate molecules in the continuum with no explicit water, each at 1 mol/L but for water, which is pure. Against eight measured equilibria, ωB97M-V's net reactions are 28 kJ/mol (109%) too favourable for the four in which HF replaces a borate's OH, and 6 (47%) off on average for the rest. Against the NBS tables (Wagman et al., J. Phys. Chem. Ref. Data 11, Suppl. 2, 1982), ωB97M-V in SMD hydrates a lone HF 14 kJ/mol (43%) too weakly, and a water 4 kJ/mol (16%) too strongly, which by itself makes the side with HF too high.", "smiles": "F + [GeH3][GeH2][GeH3] >> [F][GeH]([GeH3])[GeH3] + [H][H]", "free_energy_at_25_C_kJ_per_mol": {"ωB97M-V": -27.2, "PBE0-D3(BJ)": -18.7, "r²SCAN-D4": -31.8, "LC-ωPBE-D3(BJ)": -21.8, "CCSD(T)": -19.0, "ωB97M-V in C-PCM": -24.4}, "energy_without_thermal_terms_by_ωB97M-V_kJ_per_mol": -21.5}, "starts_in_the_search": 12951, "series": ["Ge–H, with H or GeH₃ on the centre, in which what changes is the number of GeH₃ groups on the centre", "MH–H with two M′H₃ groups, in which what changes is the elements M and M′", "GeH(GeH₃)₂–H with each etchant"], "structures_ang": {"the separate cluster": ["Ge 0.078 -1.775 1.013", "Ge -0.942 0.286 0.205", "Ge 0.616 1.564 -1.163", "H 1.325 -1.458 1.865", "H -0.905 -2.591 1.881", "H 0.518 -2.656 -0.175", "H -2.202 -0.053 -0.624", "H -1.400 1.145 1.406", "H -0.028 2.865 -1.689", "H 1.074 0.728 -2.376", "H 1.867 1.945 -0.344"], "the reactants' complex": ["Ge -2.098 0.948 -0.128", "Ge -0.917 -0.692 -1.486", "Ge 1.313 -1.161 -0.628", "H -0.810 -0.173 -2.939", "F 0.912 1.380 2.311", "F 3.017 0.577 2.685", "H -1.332 2.287 -0.106", "H -3.513 1.213 -0.686", "H -2.241 0.448 1.325", "H -1.735 -2.003 -1.532", "H 2.030 -2.212 -1.504", "H 2.171 0.120 -0.618", "H 1.237 -1.708 0.812", "H 1.964 0.976 2.494"], "saddle 1": ["Ge -0.375 2.091 0.502", "Ge -1.022 -0.204 0.010", "Ge 0.362 -1.599 -1.429", "H 0.314 -0.682 1.453", "F 2.466 -0.418 1.635", "F -2.389 0.196 -1.280", "H -0.555 2.396 2.004", "H -1.224 3.095 -0.307", "H 1.109 2.301 0.140", "H -1.984 -0.909 0.989", "H 0.577 -2.990 -0.798", "H 1.741 -0.937 -1.623", "H -0.292 -1.783 -2.816", "H 1.272 -0.557 1.519"], "the products' complex": ["Ge -0.765 1.155 2.260", "Ge 0.428 0.161 0.384", "Ge -0.786 -1.078 -1.325", "H 2.243 -0.353 -2.363", "F 0.520 -1.550 1.452", "F 0.394 1.847 -0.658", "H 0.094 1.121 3.546", "H -1.176 2.625 2.010", "H -2.053 0.354 2.555", "H 1.971 0.190 0.362", "H -0.021 -2.356 -1.739", "H -1.054 -0.252 -2.603", "H -2.155 -1.533 -0.766", "H 2.362 -0.329 -3.115"]}, "run_times": ["search by a learned potential (OrbMol-v2) plus a model of solvation, 3 runs (11 to 14 atoms): 69 to 782 s each on 16 vCPUs (AMD EPYC).", "convergence of saddles, with the descents to their ends, by B3LYP-D4 in C-PCM water, in PySCF (14 atoms): 617 s on 4 vCPUs (AMD EPYC).", "relaxation of the lowest candidates by B3LYP-D4 in C-PCM water, in PySCF, 8 runs (2 to 14 atoms): 12 to 417 s each on 4 vCPUs (AMD EPYC).", "vibrations by B3LYP-D4 in C-PCM water, in PySCF, 3 runs (14 atoms): 135 to 254 s each on 16 vCPUs (AMD EPYC, Intel Xeon).", "vibrations by B3LYP-D4 in C-PCM water, in PySCF, 5 runs (2 to 11 atoms): 4 to 311 s each on 4 vCPUs (AMD EPYC).", "search by a learned potential (OrbMol-v2) plus a model of solvation, 3 runs (2 to 3 atoms): 11 to 16 s each on 4 vCPUs (AMD EPYC).", "def2-TZVPD single points in PySCF, in four functionals in SMD water, and in ωB97M-V also in C-PCM and a vacuum, 8 runs (2 to 14 atoms): 5 to 284 s each on 4 vCPUs (AMD EPYC, Intel Xeon)."]}